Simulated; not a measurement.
{"material": "amorphous Si₆₁Ge₂₆Ba₁₃ oxide", "family": "silicate glasses and oxynitrides", "design": {"base": "Si", "second": "Ba", "second_percent": 13, "third": "Ge", "third_percent": 26, "fourth": null, "fourth_percent": 0, "nitrogen": 0}, "nominal_atomic_percent": {"Ba": 4.53, "Ge": 9.06, "O": 65.16, "Si": 21.25}, "method": "The learned potential PET-MAD-S 1.6 cooled 6 melts of about 99 atoms (starting temperature 4100 to 4500 K) at 90 to 98 K/ps, with its pressure corrected to DFT's, to 45% of their starting temperature, and then to 300 K in a few ps. r²SCAN+rVV10 then relaxed each glass's atoms and volume at 0 K. Springs kept the hot anions from pairing. So fast a quench leaves more disorder than a real glass has, and the composition may really crystallise or unmix. VASP then calculated the cells in r²SCAN+rVV10 at one k-point, without spin. A cell counts as relaxed if no force is over 0.15 eV/Å. A learned potential proposes how the ions follow a strain or a field, and directions in which it slides are pinned. That can leave one cell's modulus a fifth too high. The moduli are Voigt's averages, an upper bound. Neighbours are counted within 1.32 times the cation's usual distance to its three nearest anions, and their means are over the cations. The mean bond length averages each kind of bond's median. The formation energy is from the elements' crystals and molecules, whose runs had their own cutoff and k-meshes, with no correction. The electrons' responses are plain r²SCAN's. The spectrum is of independent electrons on a finer mesh, with the empty bands raised by HSE06's shift. Tauc's line is fitted where α is 30,000 to 200,000 per cm, and no gap is given where it ends well below the cells' lowest transitions. The index is at 633 nm, from ε∞ in a finite field, with that spectrum's dispersion.", "check_against_measurements": {"summary": "Against measurements on dense films and bulk glasses of oxides and oxynitrides, this method's mean error, and its root-mean-square error in a change, were: density 1% low and 5% (45 cases); Young's modulus 18% low and 21% (29 cases); index 1% high and 3% (34 cases); dielectric constant κ 3% low and 37% (76 cases); Tauc gap 13% low and 23% (31 cases, and 1 with no value). Over amorphous materials of all sorts, they were 1% high and 2% for 50 bond lengths, and 1% high and 13% for 53 coordination numbers. No formation energy or thermal conductivity was compared.", "properties": {"density": {"bar": "met", "least_change_taken_as_resolved": "12%"}, "Young's modulus": {"bar": "missed, with an error in a change of 21% (23% among films), against a bar of 11% and 64% for predicting no change", "least_change_taken_as_resolved": "26%"}, "refractive index": {"bar": "missed, with an error in a change of 4.1% among films, against a bar of 3.5% and 19% for predicting no change", "least_change_taken_as_resolved": "7%"}, "dielectric constant κ": {"bar": "missed, with an error in a change of 37% (45% among films), against a bar of 15% and 90% for predicting no change", "least_change_taken_as_resolved": "45%"}, "Tauc gap": {"bar": "missed, with an error in a change of 23%, against a bar of 9% and 39% for predicting no change", "least_change_taken_as_resolved": "26%"}, "mean bond length": {"bar": "missed, with an error in a change of 2.7% among films, against a bar of 2% and 22% for predicting no change", "least_change_taken_as_resolved": "4%"}, "mean coordination number": {"bar": "missed, with an error in a change of 13% (15% among films), against a bar of 10% and 69% for predicting no change", "least_change_taken_as_resolved": "17%"}}}, "density_g_per_cm3": {"mean": 3.25, "standard_error": 0.048, "cells": 6}, "youngs_modulus_gpa": {"mean": 58.106, "standard_error": 2.644, "cells": 6}, "refractive_index": {"mean": 1.591, "standard_error": 0.007, "cells": 4}, "static_dielectric_constant": {"mean": 6.346, "standard_error": 0.273, "cells": 4}, "tauc_gap_ev": {"mean": 5.62, "standard_error": 0.092, "cells": 4}, "mean_coordination": {"mean": 4.512, "standard_error": 0.032, "cells": 6}, "mean_bond_length_angstrom": {"mean": 1.928, "standard_error": 0.009, "cells": 6}, "formation_energy_ev_per_atom": {"mean": -2.693, "standard_error": 0.004, "cells": 6}, "reuss_lower_bound_on_youngs_modulus_gpa": 51.32, "neighbours": {"Ba": {"O": {"number": 7.481, "median_distance_angstrom": 2.881}}, "Ge": {"O": {"number": 4.204, "median_distance_angstrom": 1.76}}, "O": {"Ba": {"number": 0.522, "median_distance_angstrom": 2.881}, "Ge": {"number": 0.587, "median_distance_angstrom": 1.76}, "Si": {"number": 1.305, "median_distance_angstrom": 1.623}}, "Si": {"O": {"number": 4.008, "median_distance_angstrom": 1.623}}}, "spectrum": {"note": "Near and below the gap it includes the defect states that so fast a quench leaves.", "photon_energy_ev": [4.6, 5.1, 5.6, 6.1, 6.6, 7.1, 7.6, 8.1, 8.6], "epsilon_2": [0.0, 0.012, 0.028, 0.071, 0.198, 0.39, 0.65, 0.843, 1.039]}, "notes_on_the_results": {"remarks": ["HSE06's highest filled and lowest empty levels at Γ, which may be a defect's, lie 5.15, 4.86, 5.03, 4.75 eV apart in the cells. It puts the six levels on each side of the gap 1.26 eV further apart, on average, than r²SCAN does.", "Tauc's line is fitted to the cells' mean r²SCAN spectrum of independent electrons, raised by that much, where α is 30,000 to 200,000 cm⁻¹. α first reaches 10,000 cm⁻¹ at 5.85 eV and 100,000 cm⁻¹ at 7.40 eV.", "The cells' own indices are 1.572, 1.589, 1.596, 1.607, and those cells' mean density is 3.301 g/cm³."]}, "run_times": ["melt and quench on the learned potential PET-MAD-S 1.6 (with VASP's single points, to correct its pressure), 6 runs (98 to 100 atoms): 7,401 to 8,889 s each on 4 vCPUs (AMD EPYC).", "r²SCAN+rVV10 relaxation in VASP, 6 runs (98 to 100 atoms): 765 to 2,996 s each on 16 vCPUs (AMD EPYC, Intel Xeon).", "r²SCAN response to a field in VASP, 4 runs (98 to 100 atoms): 780 to 1,973 s each on 16 vCPUs (AMD EPYC, Intel Xeon).", "r²SCAN response to a field in VASP (again, by damped steps, as the Born charges had missed their sum rule), 2 runs (98 to 100 atoms): 2,813 to 3,191 s each on 16 vCPUs (AMD EPYC).", "r²SCAN+rVV10 force constants in VASP, 4 runs (98 to 100 atoms): 912 to 1,842 s each on 16 vCPUs (AMD EPYC).", "r²SCAN+rVV10 elastic constants in VASP, 6 runs (98 to 100 atoms): 1,595 to 3,808 s each on 16 vCPUs (AMD EPYC, Intel Xeon).", "HSE06 levels in VASP, 4 runs (98 to 100 atoms): 205 to 401 s each on 16 vCPUs (AMD EPYC, Intel Xeon).", "r²SCAN optical spectrum in VASP, 4 runs (98 to 100 atoms): 918 to 1,090 s each on 16 vCPUs (AMD EPYC)."]}